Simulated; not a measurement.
{"fragment": "Ir", "formula": "Ir", "covered_by": "AlCl*, 5 in the cell, or 4.9 a nm²", "face": "IrAl(110)", "about": "Part of a network of reactions for the thermal atomic layer deposition of IrAl on itself. The slab was cut from the crystal at rev-vdW-DF2's lattice (a = 3.006 Å), and is 6.5 Å thick, with its lowest 50% of atoms held and Al and Ir outermost. In rev-vdW-DF2 it had the lowest surface energy, by only 1 to 3%, of 8 endings of 5 low-index faces that aren't polar, each in its smallest cell, at chemical potentials midway between those of the film's equilibria with its two neighbouring solids. In rev-vdW-DF2's tests of this slab with Cl, CO and an adatom, a finer k-mesh than the energies' moved an energy of adsorption by up to 0.04 eV (2.2%), a wider cell (where the site was the same) by 0.02 eV (1.0%), and more held layers by 0.08 eV (4.1%), where the percentages are of those energies' mean size.", "method": "Plane-wave PAW DFT in our DFT code. rev-vdW-DF2 made the structures and vibrations, from starts that learned potentials proposed, and r²SCAN+rVV10, optB88-vdW and RPBE are single points on those structures. optB88-vdW is close kin to rev-vdW-DF2, so their agreement shows little. RPBE has no dispersion, so it binds large fragments too weakly, to the slab and to each other. A star marks what is adsorbed. Energies are electronic, with no zero-point energy unless they say so. PET-MAD ran with D3 dispersion. The slab is Al32Ir32, with its lowest 32 atoms held, in a cell of 1.02 nm² by 22.5 Å, with a dipole correction. Its k-mesh is 2×2 shifted for structures and 3×3 for energies, which are extrapolated from a Gaussian smearing of 0.2 eV. Each energy had a search for lower electronic states. rev-vdW-DF2's also tested for a magnet, and the other methods have spin only where it found one. In a bond or a structure the slab's atoms are marked (s) and the layer's (l), and z is from the slab's highest atom under the layer alone. Atoms count as bonded within 1.22 times the sum of their covalent radii plus 0.1 Å, and hollows of different stacking aren't told apart. Wavenumbers are with the slab held still, so by the reduced mass the stretch of a bond to one of its atoms is too low, by up to about half where that atom is much the lighter. The layer is held still too, so the stretch of a heavy atom's bond to one of its light atoms can be several times too low. The layer's copies are spectators, and whatever the equation names is added to them. Every structure has that same count, which stay whole on the slab but are arranged anew, and its energy is taken against the layer alone, as its own search arranged it, which needn't be the lowest way. What is added can squeeze the spectators into the rest of a small cell, which can cost more than on a wide face at this coverage. Only a metal atom that is added, bare or in a complex, may bond to spectators, and not if one of its ligands is their like. Any other bond to one counts as another species, and so as another step. Whether such a layer would form, or last at a process's temperature, isn't tested here.", "the_layer_alone_in_rev-vdW-DF2": {"copies_by_their_bonds": {"Al to 2 Al and 2 Ir": 5}, "contacts_of_bonding_length_between_copies": {"Al–Cl": 1}}, "known_errors": ["Against 9 binding energies of H, O and small molecules on Ru, Rh and Ir, derived from measurements, the mean absolute error was 0.33 eV (29% of the mean size) in rev-vdW-DF2, 0.49 (43%) in r²SCAN+rVV10, 0.33 (29%) in optB88-vdW and 0.29 (25%) in RPBE. In rev-vdW-DF2, all of them were too strong. RPBE's error is mostly that of NH₃ and two alkanes, which it binds too weakly or not at all. In rev-vdW-DF2, 7 differences between them of over 0.2 eV (0.61 on average) were 25% off, and 100% had the right sign. So rev-vdW-DF2 missed our pass mark (0.2 eV and 25%, with differences under 50% off and 85% right in sign). Trends between faces are barely tested. No measured case had a halogen, a precursor or a large ligand, or was on Mo or a compound.", "That check is of clean faces. Among spectators only two values were checked, water's binding among O on Ru and CO's barrier to burning among O on Rh (with 0.44 of a layer, against the measured 0.5), and the mean absolute error was 0.18 eV (20% of the mean size) in rev-vdW-DF2, 0.33 (37%) in r²SCAN+rVV10, 0.18 (21%) in optB88-vdW and 0.27 (30%) in RPBE. These are too few for a pass.", "A lower arrangement may exist. A fragment that is no step's reactant has seldom had such a start.", "Of 161 random states and tops on covered faces, a search twice as long from another seed found one lower by over 0.1 eV for 29 (18%), by 1.12 eV at most, and only a higher one for 25. It found one for 1 of the 2 that had none.", "In 14 random cases with no spin in the narrower cells, VASP's r²SCAN+rVV10 gave the saddles' heights over their two ends within 0.008 eV of this program's on average (1.0% of their mean size), and 0.04 eV at worst."], "search": "The learned potential PET-MAD relaxed 72 starts, and then 48 changes to the lowest. Some were set aside, as a spectator broke up (3 starts). Another learned potential relaxed the lowest again. DFT relaxed 3 of the proposed structures.", "reaction": "Ir(solid) → Ir*", "its_energy_eV": {"covered": {"rev-vdW-DF2": -0.19, "r²SCAN+rVV10": -0.21, "optB88-vdW": -0.24, "RPBE": -0.1, "range": "0.14 eV, 76% of their mean size (0.05 eV without RPBE)", "signs": "agree"}, "clean": {"rev-vdW-DF2": 1.71, "r²SCAN+rVV10": 1.82, "optB88-vdW": 1.55, "RPBE": 1.53}}, "rise_from_the_clean_face_eV": {"rev-vdW-DF2": -1.9, "r²SCAN+rVV10": -2.03, "optB88-vdW": -1.79, "RPBE": -1.63, "range": "0.40 eV, 22% of their mean size (0.24 eV without RPBE)", "signs": "agree"}, "in_rev-vdW-DF2": {"bonded": "Ir to 2 Al and 1 Ir; Ir to a spectator's Al (×3); Ir to a spectator's Cl", "bonded_on_the_clean_face": "Ir to 2 Al and 2 Ir", "bonds_to_the_slab_Å": {"Ir1–Al(s)": [2.48, 2.49], "Ir1–Ir(s)": [2.82]}, "bader_charge_e": -2.04, "work_function_eV": {"the_layer_alone": 5.48, "with_it": 5.36}, "wavenumbers_cm-1": "116 128 157", "to_the_nearest_spectators_Å": ["Ir1–Al(l) 2.45", "Ir1–Al(l) 2.50", "Ir1–Al(l) 2.58", "Ir1–Cl(l) 2.51"], "structure_Å": "Ir1 0.00 0.00 1.85; Al(s) 0.69 1.52 0.00; Al(s) -1.04 -1.11 -0.12; Ir(s) 1.63 -1.08 -0.18; Al(l) 0.68 -2.35 1.85; Al(l) 2.49 0.20 1.87; Al(l) -2.58 0.15 1.86; Cl(l) -1.53 0.43 3.79"}, "run_times": ["a search for a fragment's layers with the learned potential PET-MAD (86 atoms): 1,811 s on 16 vCPUs (AMD EPYC).", "anneals by molecular dynamics, and relaxations with a learned potential, and not DFT (74 atoms): 81 s on one shared H100.", "relaxations with a learned potential, and not DFT, 2 runs (74 to 75 atoms): 1 s each on one shared H100.", "rev-vdW-DF2 relaxation of a slab in our DFT code, 8 runs (74 to 75 atoms): 66 to 356 s each on 16 vCPUs (AMD EPYC, Intel Xeon).", "rev-vdW-DF2 single point on a slab in our DFT code, with a search for lower electronic states, 4 runs (74 to 75 atoms): 22 to 441 s each on 16 vCPUs (AMD EPYC, Intel Xeon).", "a search for a fragment's poses with the learned potential PET-MAD (65 atoms): 38 s on 16 vCPUs (AMD EPYC).", "a search for a fragment's poses among spectators with the learned potential PET-MAD (75 atoms): 291 s on 16 vCPUs (AMD EPYC).", "r²SCAN+rVV10 single point on a slab in our DFT code, with a search for lower electronic states, 2 runs (74 to 75 atoms): 86 to 113 s each on 16 vCPUs (AMD EPYC, Intel Xeon).", "optB88-vdW single point on a slab in our DFT code, with a search for lower electronic states, 2 runs (74 to 75 atoms): 31 to 34 s each on 16 vCPUs (AMD EPYC).", "RPBE single point on a slab in our DFT code, with a search for lower electronic states, 2 runs (74 to 75 atoms): 30 to 32 s each on 16 vCPUs (Intel Xeon).", "rev-vdW-DF2 force constants of an adsorbate by finite differences in our DFT code (75 atoms): 110 s on 16 vCPUs (Intel Xeon)."]}